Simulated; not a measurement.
{"formula": "Y6SiP2Se3", "space_group": "C2/m", "property": "optical response and colour of a metal", "method": {"name": "r²SCAN", "program": "dft", "known_error": "In our tests on 21 metals, its reflectance near 633 nm missed the measured one by 4 percentage points in the median, but by 19 to 28 in copper, TiN and AuAl₂, and in an earlier test by 38 in VN."}, "notes": ["The spectrum is that of independent particles, without local fields or spin–orbit coupling. The free electrons' damping isn't calculated, but taken as 0.1 eV. The transitions between bands are smeared by 0.1 eV, and their lifetimes, which would smooth peaks and dips, are left out.", "A reflectance is a flat surface's at normal incidence, and the colour is that of its mirror reflection in daylight. They and ε are means over polarisations. The film is free-standing and has that mean ε, and the sunlight is AM1.5G. The sphere is far smaller than the wavelength, and a value for a range is a mean over photon energy.", "The lowest plasmon is taken as the first energy at which ε₁ rises through zero with an ε₂ under 2, or under 5 if that zero is sharp. The strongest peak of energy loss can lie far higher. Over 8 eV ε₁ often grazes zero, so the plasmon can be many eV wide, and another zero could have counted. Its energy hasn't been tested against measurement."], "values": {"unscreened_plasma_energy_of_free_electrons_eV": 4.1, "least_unscreened_plasma_energy_over_polarisations_eV": 3.71, "polarisation_of_plasmon_and_onset": "in the direction in which the crystal conducts best", "lowest_plasmon_eV": 16.49, "interband_onset_eV": null, "reflectance_percent": {"450 nm": 27, "550 nm": 27, "633 nm": 28, "650 nm": 28}, "permittivity_at_633_nm": {"ε1": 4.8, "ε2": 6.3}, "interband_ε2": {"0.5 eV": 2.2, "0.75 eV": 0.88, "1 eV": 1.2, "1.25 eV": 2.5, "1.5 eV": 3.4, "2 eV": 5.9, "3 eV": 6.7, "5 eV": 7.1}, "colour_CIELAB": {"L*": 59, "a*": 1, "b*": 0, "C*": 1}, "sunlight_absorbed_by_an_opaque_piece_percent": 63, "daylight_through_a_10_nm_film_percent": 55, "width_of_hyperbolic_range_eV": 0.0, "absorption_of_a_small_sphere_in_water_um2_per_um3": {"400 to 700 nm": 13, "700 to 1350 nm": 15}, "mean_interband_ε2_from_800_to_2500_nm": 1.9}, "structure": {"cell": {"a": 17.809, "b": 4.055, "c": 8.187, "beta": 103.97}, "sites": [["Y", "4i", 0.1626, 0, 0.0942], ["Y", "4i", 0.1713, 0, 0.5722], ["Y", "4i", 0.4962, 0, 0.7588], ["Si", "2a", 0, 0, 0], ["P", "4i", 0.3325, 0, 0.6651], ["Se", "2c", 0, 0, 0.5], ["Se", "4i", 0.3324, 0, 0.1678]], "relaxed_in": "r²SCAN", "starting_structure": "a calculated one from the Alexandria database"}, "ground_state": {"method": "r²SCAN", "program": "dft", "energy_above_hull_meV_per_atom": 1, "magnetic_order": "none"}, "notes_on_the_results": {"notes": ["The free electrons' plasma energy is 4.10 eV (4.4 along b, 4.2 at 49° from a and 3.7 at 35° from c). The plasmon is given for light polarised in the direction in which the crystal conducts best. That polarisation's ε₁ first rises through zero at 1.37 eV, but with an ε₂ of 3.8 that is too damped to count as a plasmon. With such a loss a zero counts only if its width is under a fifth of its energy, and this one's width is 0.43 eV. The lowest zero that is sharp, or has little loss, is the plasmon at 16.49 eV.", "Up to 8 eV, the mean ε₂ of the transitions between bands has a local peak of 8.7 at 5.6 eV. For light polarised in the direction in which the crystal conducts best, the ε₂ of the transitions between bands is already over 1 at 0.3 eV, the lowest energy that is looked at, so no onset is given. But it falls under 1 higher up. Counting only energies below 5 eV, it stays there longest from 0.35 eV, and that stretch ends at 0.80 eV. A clear window, in which it stays under 1 just above the plasmon, is looked for only where the plasmon lies under 5 eV.", "At 633 nm, depending on the polarisation, the reflectance runs from 26 to 29%, a contrast of 3 points.", "Between 0.5 and 5 eV, a small sphere of it in water absorbs with its most prominent peak at 1.15 eV, where its cross-section for each volume is 31 μm² per μm³ and ε is −3.4 + 2.1i for the polarisation that absorbs most. By 5 eV that cross-section has risen further, to 38. The sphere's plasmon needs ε₁ near −3.5 and a small ε₂.", "From 6.25 eV to 7.12 eV, ε₁ is negative for one polarisation and positive for another, and that is the widest of several such stretches. But to count as hyperbolic it has to be larger in size than ε₂ in both, and no such range is 0.05 eV wide. Within that stretch it comes nearest at 6.65 eV, where ε is −0.80 + 7.4i at 48° from a and 0.78 + 7.1i at 34° from c."]}, "run_times": {"this_property": ["r²SCAN single point with independent-particle optics (12 atoms, 240 k-points, 120-point k-mesh for the optics, 175 bands, k·p interpolation between the k-points): 56 s on 16 vCPUs (AMD EPYC)."]}}